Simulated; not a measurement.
{"material": "ScPd₃ on GaN(000-1)", "family": "contacts to nitride semiconductors", "design": {"semiconductor": "GaN", "face": "(000-1)", "contact": "ScPd3"}, "name": "ScPd₃ on GaN(000-1)", "semiconductor": "GaN", "semiconductor_face": "(000-1)", "contact": "ScPd3", "contact_structure": "relaxed from COD 1523568", "contact_space_group": "Pm-3m", "spin": "none, so any magnetic order is left out", "terminating_element": null, "segregated_element": null, "method": "Periodic cells of alternating semiconductor and contact, each with two interfaces and its own orientation of the contact, which takes the strain. The learned potential PET-MAD chose each cell's endings and arrangement. Our DFT code then relaxed all but the semiconductor's middle in r²SCAN (PAW, 480 eV). A barrier joins r²SCAN's Fermi level to the bulk's HSE06 band edges through the electrostatic potential in that middle, with spin–orbit coupling in the valence edge. It is the named face's, and the interface energy is the mean of that face's and the opposite one's. The interface energy is against the bulk semiconductor and the strained contact, whose strain energy is the learned potential's, at the chemical potentials given, which are in the middle of any range that is left free, and against the pure element for any added atoms. That with no reservoir has each cell at the potentials that favour it least, of those that the two crystals allow. A relaxation has settled once its forces are under 0.12 eV/Å and the next step promises under 0.03 eV, or once they are under 0.35 eV/Å and two steps have gained under 0.03 eV.", "check_against_measurements": {"summary": "This method failed its comparison with measurements on such contacts. Against published electron barriers of 13 contacts on GaN and AlN, it was 1.16 eV off (root mean square), though studies of n-type and p-type layers differ by more than that among themselves. Within one study, the difference between two contacts was 1.00 eV off, which is worse than the 0.42 eV of predicting none. AlGaN₂, BN, most compounds and interface energies are unchecked. That comparison came before the search was made to favour stoichiometric faces, and a rerun of most of its cases was still worse than predicting none. The calculated gaps of GaN and AlN are 3.15 and 5.61 eV, against a measured 3.43 (Liu et al., MRS Proceedings) and 6.02 (Physical Review B 82, 075208, 2010). So these values are this method's, and aren't known to be a real contact's.", "properties": {}}, "notes": ["with one cell, the barrier is that of the arrangement found, and another search could give a different one", "on this polar face the barrier is rough, as the potential's slope in the semiconductor's middle is followed in a straight line to the face", "every interface is clean and at 0 K; the search lets the outer 3 to 4 Å of each crystal mix, which for a reactive metal can take up most or all of the contact, as that may be only 11 Å thick", "the search is short and can miss the lowest arrangement, and the barriers have no image lowering or band bending", "the k-mesh is shifted to leave out the zone's centre, so states at a band's very edge aren't sampled; a negative barrier means that the Fermi level lies in the band, and its size is rough", "VASP supplied the band edges' small steps from the k-mesh to the true extrema, and the spin–orbit shift", "in choosing the cells, any more or less N than a stoichiometric face has was priced at whichever end of the semiconductor's range of chemical potentials favours it least", "the search could add or remove outer atoms, so the element that meets the contact needn't be the one that usually ends this face"], "caution": "Some of these results are doubtful; see the notes after them.", "electron_barrier_eV": -0.29, "hole_barrier_eV": 3.44, "hse06_band_gap_eV": 3.15, "interface_energy_J_per_m2": 0.95, "interface_energy_with_no_reservoir_J_per_m2": 2.03, "values_are": "means over the cells", "cells_without_a_result": 0, "barrier_standard_error_eV": 0.27, "barrier_standard_error_is": "from the 0.27 eV by which such a contact's cells usually scatter", "chemical_potentials_against_the_elements_eV": {"Ga": -0.65, "N": -0.65, "Sc": -1.77, "Pd": -0.59}, "cells": [{"contact_face": "(111)", "contact_strains_percent": [-1.7, -1.7], "area_angstrom2": 26.4, "formula": "Ga27N27Pd15Sc7", "electron_barrier_eV": -0.29, "hole_barrier_eV": 3.44, "interface_energy_J_per_m2": 0.95, "rough_electron_barrier_at_the_opposite_face_eV": 1.73, "k_mesh": [6, 6, 1], "largest_force_eV_per_angstrom": 0.116, "relaxation_settled": true, "thickest_mixed_layer_angstrom": 0.0, "contact_atoms": 22, "contact_atoms_over_3.6_angstrom_from_the_semiconductors": 16, "structure_from_the_learned_potential": {"lattice_angstrom": [[4.783, 2.761, 0.0], [-4.783, 2.761, 0.0], [1.596, 0.932, 36.943]], "species": ["Sc", "Pd", "Pd", "Pd", "Pd", "Pd", "Pd", "Sc", "N", "Ga", "Ga", "Ga", "N", "N", "Ga", "Ga", "Ga", "N", "N", "N", "Ga", "Ga", "Ga", "N", "N", "N", "Ga", "Ga", "Ga", "N", "N", "N", "Ga", "Ga", "Ga", "N", "N", "N", "Ga", "Ga", "Ga", "N", "N", "N", "Ga", "Ga", "Ga", "N", "N", "N", "Ga", "Ga", "Ga", "N", "N", "N", "Ga", "Ga", "Ga", "N", "N", "N", "Sc", "Sc", "Pd", "Pd", "Pd", "Sc", "Pd", "Sc", "Pd", "Pd", "Pd", "Sc", "Pd", "Pd"], "cartesian_positions_angstrom": [[0.001, 3.678, -15.426], [-2.397, 2.296, -15.46], [2.398, 2.297, -15.46], [0.001, 0.927, -15.461], [1.613, 3.682, -13.096], [3.972, 2.315, -13.097], [-0.806, 2.281, -13.096], [-3.188, 3.679, -13.206], [1.595, 0.917, -10.18], [-0.041, 5.473, -10.715], [-1.532, 2.744, -10.713], [1.579, 2.818, -10.714], [-1.593, 0.917, -10.026], [0.002, 3.678, -9.98], [3.189, 3.678, -8.073], [0.001, 3.678, -8.051], [1.595, 0.917, -8.134], [1.598, 2.743, -7.465], [-1.608, 2.761, -7.465], [4.793, 2.768, -7.464], [-1.6, 2.761, -5.503], [0.006, 0.004, -5.503], [1.597, 2.754, -5.504], [-3.188, 3.68, -4.867], [3.189, 3.68, -4.876], [-0.0, 3.68, -4.88], [-3.188, 3.682, -2.917], [3.188, 3.682, -2.917], [0.0, 3.682, -2.917], [-1.594, 2.761, -2.277], [0.0, 0.0, -2.277], [1.594, 2.761, -2.277], [-1.594, 2.761, -0.32], [0.0, 0.0, -0.32], [1.594, 2.761, -0.32], [-3.188, 3.682, 0.32], [3.188, 3.682, 0.32], [0.0, 3.682, 0.32], [-3.188, 3.682, 2.277], [3.188, 3.682, 2.277], [0.0, 3.682, 2.277], [-1.594, 2.761, 2.917], [0.0, 0.0, 2.917], [1.594, 2.761, 2.917], [-1.594, 2.764, 4.85], [0.002, 0.003, 4.85], [1.595, 2.766, 4.85], [-3.188, 3.687, 5.522], [3.19, 3.684, 5.522], [-0.002, 3.683, 5.522], [-0.006, 3.683, 7.438], [-1.589, 0.922, 7.438], [1.594, 0.931, 7.438], [1.594, 2.779, 8.119], [-1.607, 2.759, 8.12], [0.011, 5.52, 8.119], [1.598, 2.84, 10.024], [-1.656, 2.732, 10.025], [0.065, 5.492, 10.025], [-1.524, 0.888, 10.81], [1.594, 1.005, 10.81], [-0.065, 3.647, 10.81], [0.004, 1.85, 12.273], [3.19, 1.849, 12.285], [-0.762, 0.474, 14.451], [1.576, 1.873, 14.454], [-0.804, 3.2, 14.452], [-3.183, 1.849, 14.536], [-1.6, 1.842, 16.8], [-1.589, 4.608, 16.896], [-3.97, 3.225, 16.802], [0.798, 3.243, 16.801], [0.008, 4.615, 19.155], [0.005, 1.848, 19.143], [2.39, 3.232, 19.155], [-2.389, 3.226, 19.156]]}, "structure_relaxed_in_r2scan": {"lattice_angstrom": [[4.783, 2.761, 0.0], [-4.783, 2.761, 0.0], [1.606, 0.907, 36.958]], "species": ["Sc", "Pd", "Pd", "Pd", "Pd", "Pd", "Pd", "Sc", "N", "Ga", "Ga", "Ga", "N", "N", "Ga", "Ga", "Ga", "N", "N", "N", "Ga", "Ga", "Ga", "N", "N", "N", "Ga", "Ga", "Ga", "N", "N", "N", "Ga", "Ga", "Ga", "N", "N", "N", "Ga", "Ga", "Ga", "N", "N", "N", "Ga", "Ga", "Ga", "N", "N", "N", "Ga", "Ga", "Ga", "N", "N", "N", "Ga", "Ga", "Ga", "N", "N", "N", "Sc", "Sc", "Pd", "Pd", "Pd", "Sc", "Pd", "Sc", "Pd", "Pd", "Pd", "Sc", "Pd", "Pd"], "cartesian_positions_angstrom": [[-0.008, 3.705, -15.437], [-2.407, 2.315, -15.457], [2.393, 2.318, -15.46], [-0.005, 0.952, -15.46], [1.594, 3.698, -13.095], [3.971, 2.34, -13.104], [-0.812, 2.314, -13.104], [-3.191, 3.699, -13.252], [1.597, 0.912, -10.15], [-0.034, 5.467, -10.749], [-1.537, 2.738, -10.742], [1.579, 2.808, -10.748], [-1.591, 0.91, -10.028], [0.002, 3.672, -9.982], [3.19, 3.676, -8.097], [0.002, 3.676, -8.074], [1.596, 0.915, -8.156], [1.6, 2.741, -7.453], [-1.608, 2.76, -7.453], [4.795, 2.767, -7.453], [-1.601, 2.76, -5.514], [0.006, 0.003, -5.514], [1.597, 2.752, -5.514], [-3.188, 3.679, -4.851], [3.189, 3.679, -4.86], [0.001, 3.679, -4.864], [-3.188, 3.682, -2.917], [3.188, 3.682, -2.917], [0.0, 3.682, -2.917], [-1.594, 2.761, -2.277], [0.0, 0.0, -2.277], [1.594, 2.761, -2.277], [-1.594, 2.761, -0.32], [0.0, 0.0, -0.32], [1.594, 2.761, -0.32], [-3.188, 3.682, 0.32], [3.188, 3.682, 0.32], [0.0, 3.682, 0.32], [-3.188, 3.682, 2.277], [3.188, 3.682, 2.277], [0.0, 3.682, 2.277], [-1.594, 2.761, 2.917], [0.0, 0.0, 2.917], [1.594, 2.761, 2.917], [-1.595, 2.764, 4.862], [0.001, 0.003, 4.862], [1.594, 2.765, 4.862], [-3.188, 3.687, 5.509], [3.19, 3.684, 5.509], [-0.002, 3.684, 5.509], [-0.005, 3.685, 7.454], [-1.59, 0.924, 7.454], [1.594, 0.933, 7.454], [1.594, 2.78, 8.098], [-1.605, 2.762, 8.098], [0.01, 5.523, 8.098], [1.598, 2.835, 10.042], [-1.651, 2.743, 10.041], [0.052, 5.496, 10.04], [-1.527, 0.895, 10.764], [1.591, 1.007, 10.764], [-0.065, 3.652, 10.766], [-0.0, 1.843, 12.328], [3.188, 1.843, 12.378], [-0.772, 0.478, 14.473], [1.575, 1.861, 14.471], [-0.797, 3.199, 14.474], [-3.188, 1.847, 14.57], [-1.599, 1.841, 16.831], [-1.586, 4.608, 16.916], [-3.974, 3.227, 16.831], [0.798, 3.236, 16.831], [0.012, 4.608, 19.178], [0.005, 1.848, 19.162], [2.397, 3.231, 19.174], [-2.387, 3.226, 19.175]]}}], "notes_on_the_results": {"notes": ["at electron barriers under 0.29 eV the Fermi level is inside r²SCAN's own conduction band, whose electrons may hold the barrier up", "the search could add or remove atoms at the chemical potentials given, as if from a reservoir, and the interface energy includes what that gained; had the two crystals been their only source, with pure elements left over, the same cells would give 2.03 J/m², or less if those elements reacted in turn"]}, "run_times": ["structure search with the learned potential PET-MAD, 2 runs (76 to 131 atoms): 324 to 575 s each on 16 vCPUs (AMD EPYC).", "r²SCAN relaxation in our DFT code (76 atoms): 192 s on 16 vCPUs (AMD EPYC).", "r²SCAN single point in our DFT code (76 atoms): 240 s on 16 vCPUs (Intel Xeon)."]}